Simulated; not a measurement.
{"formula": "Cs2KMnF6", "space_group": "Fm-3m", "property": "the elastic constants, and the bulk, shear and Young's moduli", "method": {"name": "small strains, starting from the crystal as relaxed in PBEsol", "program": "our DFT code", "run_in": "PBEsol", "as_run": ["Our DFT code strained the relaxed crystal, in PBEsol."], "in_general": "The cell is strained slightly along each independent direction, its atoms are relaxed, and the elastic constants are read from the stresses, in the ground state's own method and magnetic order. The moduli are Hill's means for a dense polycrystal at 0 K. They say how a perfect crystal gives at first, and nothing of when it yields or breaks. Our DFT code, VASP or ABINIT gives the forces and stresses, and our own scripts fit the constants to them. Outside our DFT code they also relax the atoms, and they correct VASP's stress for its cutoff."}, "notes": ["Our DFT code strained the relaxed crystal, in PBEsol."], "caution": "Some of these results are doubtful; see the notes after them.", "structure": {"cell": {"a": 8.992}, "sites": [["Cs", "8c", 0.25, 0.25, 0.25], ["K", "4a", 0, 0, 0], ["Mn", "4b", 0.5, 0.5, 0.5], ["F", "24e", 0.2841, 0, 0]], "relaxed_in": "PBEsol", "starting_structure": "a calculated one from the Materials Project"}, "values": {"bulk_modulus_in_GPa": null, "shear_modulus_in_GPa": null, "Young's_modulus_in_GPa": null}, "notes_on_the_results": {"notes": ["Stiffness: no reliable result. A strained cell lies 2.3 meV per atom lower than it would if its stress were linear in the strain, so the stresses give no reliable elastic constants. That can happen where a strain lets an open shell's orbitals or spins settle into another state, or where the crystal is near an instability.", "A linear fit to the stresses all the same gives, in GPa, C₁₁ = −14.7, C₁₂ = 62.3, C₄₄ = 13.8 (atoms relaxed under strains of about 1%, averaged over magnetic domains). By those the crystal would be mechanically unstable. These numbers may be far off, and don't count as results."]}, "run_times": {"this_calculation": ["Our DFT code, PBEsol relaxation in a fixed cell for the elastic constants, 5 runs (10 atoms, 11×11×11 k-mesh, spin-polarised): from 23 s (1 step) to 8.2 min (11 steps) on 16 vCPUs, summing to 17 min.", "Our DFT code, PBEsol single point for the elastic constants (10 atoms, 11×11×11 k-mesh, spin-polarised): 11 s on 16 vCPUs (AMD EPYC).", "Together these used 4.5 vCPU-hours."]}}